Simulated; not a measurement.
{"formula": "Ac2ScVO6", "space_group": "P2_1/c", "property": "Bader charges", "method": {"name": "r²SCAN+U (U = 1 eV on V), with Bader's analysis of the density", "program": "our DFT code", "known_error": "In our tests on over 100 crystals, our DFT code's and VASP's mean charges of an element differed by 0.01 e in the median, and by about 0.3 e at most, in perchlorates, where our DFT code's match a calculation with all the electrons."}, "notes": ["A Bader charge is not an oxidation state: in a salt it's usually smaller, and in an alloy it also counts how the atoms share the space.", "Our own script averages the atoms' charges, and gives any maximum of the density on a bond between two like atoms of a non-metal or metalloid to those atoms.", "The values leave out spin–orbit coupling.", "The remaining notes are on the crystal's structure and ground state.", "In our tests on oxides, the gap in r²SCAN with a U missed measured ones by 0.5 eV on average, and was about as often too wide as too narrow.", "r²SCAN+U can choose the wrong magnetic order, or give one to a crystal that really has none."], "structure": {"cell": {"a": 5.703, "b": 5.686, "c": 9.976, "beta": 124.78}, "sites": [["Sc", "2a", 0, 0, 0], ["Ac", "4e", 0.2539, 0.0239, 0.7505], ["V", "2d", 0.5, 0, 0.5], ["O", "4e", 0.1873, 0.01, 0.2505], ["O", "4e", 0.2599, 0.7152, 0.0328], ["O", "4e", 0.3183, 0.2255, 0.0331]], "relaxed_in": "r²SCAN+U (U = 1 eV on V)", "starting_structure": "a calculated one from the Alexandria database"}, "values": {"mean_charges_e": {"Sc": 2.05, "Ac": 2.26, "V": 1.94, "O": -1.42}, "mean_basin_volumes_Å3": {"Sc": 7.9, "Ac": 20.4, "V": 7.7, "O": 12.7}}, "ground_state": {"method": "r²SCAN+U", "program": "our DFT code", "energy_above_hull_meV_per_atom": 5, "magnetic_order": "antiferromagnetic"}, "run_times": {"this_property": ["Our DFT code, r²SCAN+U single point with Bader charges (20 atoms, 150 k-points, spin-polarised): 99 s on 16 vCPUs (Intel Xeon)."]}}